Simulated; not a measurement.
{"formula": "Li2CuCl4", "space_group": "C2/m", "property": "electric field gradients and quadrupole couplings", "method": {"name": "r²SCAN+U (U = 3 eV on Cu)", "program": "dft", "known_error": "In our tests on 74 crystals, none a known magnet or with a U, 83 quadrupole couplings lay typically 10% from the measured ones, but small ones can be far off, and in four salts with nearly degenerate d orbitals Fe's Mössbauer splittings were mostly 1.6 to 3 times too large."}, "notes": ["The gradients are for atoms at rest. Vzz is the tensor's principal value of largest size. A coupling is the size of eQVzz/h, for the isotope's tabulated quadrupole moment Q (Stone, IAEA, INDC(NDS)-0833, 2021). A site's number counts its element's sites in the structure's order.", "The gradients are those of the magnetic state, whose order, uneven filling of the orbitals or slight distortion can give a site a gradient or an asymmetry that the structure's symmetry forbids. Where it makes a site's atoms differ, the largest is given. An NQR line leaves out the hyperfine field of that order, which would split it.", "The remaining notes are on the crystal's structure and ground state.", "In our tests on five chlorides and bromides, the gap in r²SCAN with a U was up to 1.5 eV too narrow.", "r²SCAN+U can choose the wrong magnetic order, or give one to a crystal that really has none."], "caution": "The crystal's structure or ground state is in some doubt; see the notes after the results.", "structure": {"cell": {"a": 7.347, "b": 9.919, "c": 3.683, "beta": 93.72}, "sites": [["Li", "4e", 0.25, 0.25, 0], ["Cu", "2c", 0, 0, 0.5], ["Cl", "4h", 0, 0.235, 0.5], ["Cl", "4i", 0.2379, 0, 0.9375]], "relaxed_in": "r²SCAN+U (U = 3 eV on Cu)", "starting_structure": "a calculated one, made by putting other elements into a structure from the Materials Project or the Crystallography Open Database and relaxing it with the learned potential PET-OMat"}, "values": {"sites": {"Li": {"Vzz_1e21_V_per_m2": 0.059, "asymmetry": 0.79, "isotope": "7Li", "quadrupole_coupling_size_MHz": 0.057, "highest_NQR_line_MHz": 0.031}, "Cu": {"Vzz_1e21_V_per_m2": -15.6, "asymmetry": 0.09, "Vzz_axis": "at 90° to its shortest bond (to Cl)", "isotope": "63Cu", "quadrupole_coupling_size_MHz": 82.8, "highest_NQR_line_MHz": 41.5}, "Cl1": {"Vzz_1e21_V_per_m2": 8.0, "asymmetry": 0.05, "isotope": "35Cl", "quadrupole_coupling_size_MHz": 15.8, "highest_NQR_line_MHz": 7.91}, "Cl2": {"Vzz_1e21_V_per_m2": 9.97, "asymmetry": 0.23, "isotope": "35Cl", "quadrupole_coupling_size_MHz": 19.7, "highest_NQR_line_MHz": 9.93}}}, "ground_state": {"method": "r²SCAN+U", "program": "dft", "energy_above_hull_meV_per_atom": 9, "magnetic_order": "antiferromagnetic"}, "notes_on_the_results": {"notes": ["By Löwdin's projections, Cu's d orbitals hold 9.42 electrons, and dxy + dx²−y² − (dxz + dyz)/2 − dz² is −0.55, with z along the axis of Vzz. These counts move charge from anions to cations, so they compare only between sites with like neighbours, and to about 0.03 electron. A positive imbalance makes Vzz more positive, but uneven p orbitals, which aren't counted, often outweigh it.", "The remaining notes are on the crystal's structure and ground state.", "The electrons with a U may settle in several states, and this is the lowest that a search found in this cell."]}, "run_times": {"this_property": ["r²SCAN+U single point with electric field gradients (14 atoms, 150 k-points, spin-polarised): 18 s on 16 vCPUs (Intel Xeon).", "r²SCAN+U single point (14 atoms, 150 k-points, spin-polarised): 26 s on 16 vCPUs (Intel Xeon).", "Together these used 12 vCPU-minutes."]}}